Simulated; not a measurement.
{"fragment": "tmm", "formula": "C4H6", "abbreviations": {"tmm": "trimethylenemethane, C4H6"}, "face": "Cu(111)", "about": "Part of a network of reactions for the thermal atomic layer deposition of Cu on itself. The slab was cut from the crystal at rev-vdW-DF2's lattice (a = 3.608 Å), and is 6.2 Å thick, with its lowest 50% of atoms held. In rev-vdW-DF2's tests of this slab with Cl, CO and an adatom, a finer k-mesh than the energies' moved an energy of adsorption by up to 0.02 eV (1.4%), a wider cell (where the site was the same) by 0.03 eV (2.2%), and more held layers by 0.04 eV (3.0%), where the percentages are of those energies' mean size.", "method": "Plane-wave PAW DFT. rev-vdW-DF2 made the structures and vibrations, from starts that learned potentials proposed, and r²SCAN+rVV10, optB88-vdW and RPBE are single points on those structures. optB88-vdW is close kin to rev-vdW-DF2, so their agreement shows little, and RPBE has no dispersion, so it binds large fragments too weakly. A star marks what is adsorbed. Each fragment is alone in its cell on a clean face, where a film that grows is crowded and rough. Energies are electronic, with no zero-point energy unless they say so. The slab is Cu64, with its lowest 32 atoms held, in a cell of 0.90 nm² by 22.5 Å, with a dipole correction. Its k-mesh is 2×2 shifted for structures and 4×4 shifted for energies, which are extrapolated from a Gaussian smearing of 0.2 eV. Each energy had a search for lower electronic states. rev-vdW-DF2's also tested for a magnet, and the other methods have spin only where it found one. Free molecules and solids were relaxed in rev-vdW-DF2 too, in cells and meshes of their own, and each method has one cutoff for them and the slab. Atoms count as bonded within 1.22 times the sum of their covalent radii plus 0.1 Å, and hollows of different stacking aren't told apart. Wavenumbers are with the slab held still, so by the reduced mass the stretch of a bond to one of its atoms is too low, by up to about half where that atom is much the lighter.", "search": "The learned potential PET-MAD relaxed 112 starts, which were made by docking it at random sites. It then tried 64 changes to the lowest. Another learned potential relaxed 144 more starts. DFT relaxed 5 of the proposed structures.", "known_errors": ["Against 9 binding energies of H, O and small molecules on Ru, Rh and Ir, derived from measurements, the mean absolute error was 0.33 eV (29% of the mean size) in rev-vdW-DF2, 0.49 (43%) in r²SCAN+rVV10, 0.33 (29%) in optB88-vdW and 0.29 (25%) in RPBE. In rev-vdW-DF2, all of them were too strong. RPBE's error is mostly that of NH₃ and two alkanes, which it binds too weakly or not at all. In rev-vdW-DF2, 7 differences between them of over 0.2 eV (0.61 on average) were 25% off, and 100% had the right sign. So rev-vdW-DF2 missed our pass mark (0.2 eV and 25%, with differences under 50% off and 85% right in sign). Trends between faces are barely tested. No measured case had a halogen, a precursor or a large ligand, or was on Mo or a compound.", "A random 75 early fragments were searched again, about three times as hard and from another seed. In rev-vdW-DF2 that found a state over 0.1 eV lower (3% of a mean formation energy) in 6 of them, by at most 0.8 eV. The larger ones among them had had about 50 to 65 starts on PET-MAD, where later ones have 112."], "first_starts_that_became_something_else_on_PET-MAD": {"cyclo[C(CH2)CH2CH2]*": 15}, "formation_energy_eV": {"reaction": "4 CH4(g) → tmm* + 5 H2(g)", "rev-vdW-DF2": 4.02, "r²SCAN+rVV10": 4.17, "optB88-vdW": 3.98, "RPBE": 5.54, "range": "1.56 eV, 35% of their mean size (0.19 eV without RPBE)", "signs": "agree"}, "in_rev-vdW-DF2": {"bonded": "C to 1 Cu (×3)", "bonds_to_the_slab_Å": {"C1–Cu(s)": [2.06], "C5–Cu(s)": [2.05], "C8–Cu(s)": [2.06]}, "own_bonds_Å": {"C1–C4": 1.44, "C4–C5": 1.45, "C4–C8": 1.44}, "bader_charge_e": -0.41, "bader_charges_e": {"C1": -0.17, "C4": -0.03, "C5": -0.17, "C8": -0.17}, "work_function_eV": {"clean": 5.02, "with_it": 4.48}, "d_band_centre_of_the_bonded_atoms_when_clean_eV": -2.44, "largest_move_of_a_slab_atom_Å": 0.14, "wavenumbers_cm-1": "66 67 75 309 344 347 416 417 614 617 700 703 812 814 861 919 978 1008 1008 1288 1289 1421 1423 1441 2997 2997 3003 3072 3074 3077", "structure_Å": "C1 0.00 0.00 2.16; H2 0.87 -0.55 2.52; H3 -0.04 1.04 2.50; C4 -1.25 -0.72 2.18; C5 -2.50 0.00 2.16; H6 -2.46 1.04 2.52; H7 -3.38 -0.55 2.52; C8 -1.25 -2.16 2.16; H9 -2.17 -2.65 2.50; H10 -0.34 -2.65 2.52; Cu(s) 0.12 0.05 0.10; Cu(s) -2.59 0.05 0.11; Cu(s) -1.24 -2.29 0.10"}, "run_times": ["a search for a fragment's poses with the learned potential PET-MAD (74 atoms): 736 s on 16 vCPUs (Intel Xeon).", "relaxations with a learned potential, and not DFT (74 atoms): 20 s on one shared H100.", "rev-vdW-DF2 relaxation of a slab, 6 runs (64 to 74 atoms): 33 to 211 s each on 16 vCPUs (AMD EPYC, Intel Xeon).", "rev-vdW-DF2 single point on a slab, with a search for lower electronic states, 3 runs (64 to 74 atoms): 61 to 513 s each on 16 vCPUs (AMD EPYC, Intel Xeon).", "r²SCAN+rVV10 single point on a slab, with a search for lower electronic states, 2 runs (64 to 74 atoms): 156 to 357 s each on 16 vCPUs (AMD EPYC, Intel Xeon).", "optB88-vdW single point on a slab, with a search for lower electronic states, 2 runs (64 to 74 atoms): 51 to 55 s each on 16 vCPUs (AMD EPYC).", "RPBE single point on a slab, with a search for lower electronic states, 2 runs (64 to 74 atoms): 42 to 62 s each on 16 vCPUs (AMD EPYC).", "rev-vdW-DF2 force constants of an adsorbate by finite differences in the DFT code, 2 runs (74 atoms): 567 to 606 s each on 16 vCPUs (Intel Xeon)."]}